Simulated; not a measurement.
{"material": "amorphous SiO₂/largely crystalline HfO₂ with an oxide layer of 50% Ba and 50% Y", "family": "dipole layers between amorphous silica and largely crystalline hafnia", "design": {"dopant": "Y", "codopant": "Ba", "share": 50}, "added_cations_1e14_per_cm2": {"Ba": 3.63, "Y": 3.63}, "method": "Learned potentials made this structure. NEP89 quenched the two films, and PET-MAD relaxed them, and then, with every mass set to 25 u, melted the middle of the stack at 5000 K, held it at 3200 K for 4.5 ps, cooled it to 1400 K in 9 ps and then to 100 K, and relaxed it. r²SCAN at 500 eV (PAW, Γ point, dipole correction) then relaxed it for up to 12 steps, towards 0.12 eV/Å. Atoms tagged 0 stayed where the potentials put them, and those tagged 2 moved as one body. The undoped stacks' and crystalline oxides' values were calculated beforehand in the DFT code, with the same PAW files. A threshold shift is the vacuum step of a blank, which is the same stack with a layer of HfO₂, less this stack's.", "check_against_measurements": "This method missed its check: for six elements, differences between mean shifts were 0.32 V off, where 0.25 was allowed and predicting no change gives 0.44. That supports a large change's direction, and not its size. The other quantities are unchecked. No measured shift was compared for Ba. Measured with Y alone, in other stacks: −0.14 V for 0.1 nm of its oxide, and −0.22 V for 0.7 nm (Zheng et al., IEEE Transactions on Electron Devices, 2022).", "limits": "There is no silicon channel, gate metal or fixed charge, and the layer was put at the interface by hand. The potentials have no explicit long-range electrostatics. PET-MAD's energies favour large dipoles more than r²SCAN's do, so it probably exaggerates differences between layers. The slab's free faces can set its gap. The melt's height is fixed by an assumed volume for each oxide, which the added thickness mostly repeats.", "note": "This is one small glass. Its step scatters from glass to glass by 0.6 to 1.2 V, depending on the layer, so only the mean of many is a prediction. A state's shares are as the DFT code divides it among the atoms, and another division would give other shares.", "zero_of_the_shifts": "The blank only adds HfO₂ to HfO₂, which should shift nothing, yet its vacuum step lies 0.26 ± 0.05 V from that of the stack with no layer, for an unknown cause. So the zero of these shifts is unsure by about that much, and those from the blank were mostly more negative than the measured ones.", "threshold_shift_of_all_cells_V": {"mean": -1.091, "standard_error": 0.063, "cells": 128, "mean_from_the_stack_with_no_layer": -0.827}, "r2SCAN": {"vacuum_step_hafnia_less_silica_eV": -0.692, "slab_gap_eV": 4.348, "highest_filled_state_shares": {"Si": 0.0, "O": 0.96, "Hf": 0.04, "Y": 0.0, "Ba": 0.0}, "lowest_empty_state_shares": {"Si": 0.0, "O": 0.41, "Hf": 0.59, "Y": 0.0, "Ba": 0.0}, "threshold_shift_V": 0.071, "largest_force_left_eV_per_angstrom": 0.07, "dopants": {"Ba": {"effective_coordination_number": 6.65, "oxygen_bond_angstrom": 2.805, "share_of_its_oxygens_on_Si": 0.7, "share_of_its_oxygens_on_Hf": 0.52}, "Y": {"effective_coordination_number": 5.44, "oxygen_bond_angstrom": 2.255, "share_of_its_oxygens_on_Si": 0.67, "share_of_its_oxygens_on_Hf": 0.44}}, "Si_O_Si_bridges": 37, "oxygens_on_one_Si": 22, "O_O_bonds": 0}, "structure_from_the_learned_potentials": {"cell_angstrom": [10.5, 10.5, 30.0], "elements": "Si O O Si Si O O O O Si O O O Si O Si O Si O O O O Si O Si Si Si Si O O Si O O O Si Si Si Si O O O O Si O O O Si O O O O O O O O Si O O O O O O O O O Si O Si O Si O Si O O O Hf O O Hf O Hf Hf Hf O O Hf Hf O Hf O O O Hf O Hf O O O O O Hf Hf O O Hf O Hf O O O O O O Hf Hf O O Hf O O O O O Hf O Hf O O O Hf O Hf O O O Hf Hf O O Hf O O O O Y O O O O Ba O Ba O O Y O O Ba Y Y O Ba", "tags": "011110101110101011011100011100110011010010000101001111111101111000100001212211212121211222211211112122212211112111122122121122222212211212112121111111111111111111", "positions_angstrom": [[6.169, 8.598, 8.7], [9.372, 0.784, 12.929], [9.676, 3.197, 9.93], [0.34, 8.442, 11.784], [4.557, 3.31, 14.006], [3.147, 6.063, 6.941], [10.062, 8.171, 13.163], [7.966, 6.501, 6.198], [5.559, 7.881, 10.08], [8.466, 0.417, 14.246], [0.221, 7.565, 15.697], [3.481, 0.656, 8.361], [5.158, 2.002, 14.704], [1.668, 5.991, 7.631], [9.508, 3.862, 12.526], [1.436, 3.488, 6.332], [8.178, 7.318, 14.924], [10.403, 0.776, 11.699], [7.749, 8.847, 8.892], [3.555, 6.266, 13.964], [5.218, 1.299, 10.354], [1.575, 7.442, 11.589], [9.06, 3.06, 6.678], [9.16, 4.525, 7.322], [2.323, 1.757, 8.548], [0.02, 3.635, 11.293], [2.573, 5.348, 14.901], [9.548, 8.098, 14.719], [2.502, 4.258, 5.319], [5.231, 5.897, 5.541], [8.676, 7.742, 9.678], [4.234, 2.786, 12.519], [0.892, 1.212, 9.07], [1.892, 6.64, 9.111], [6.223, 6.659, 11.031], [1.678, 7.904, 19.929], [6.396, 6.218, 6.685], [5.191, 6.157, 13.919], [6.425, 4.864, 7.622], [9.197, 1.808, 7.711], [7.819, 6.972, 10.822], [5.918, 7.503, 7.541], [6.14, 3.351, 7.045], [2.119, 2.193, 6.996], [5.834, 2.175, 8.115], [2.782, 2.948, 9.468], [3.899, 4.96, 5.968], [5.75, 6.967, 12.598], [10.445, 3.09, 5.737], [4.702, 3.563, 6.296], [4.325, 9.935, 15.257], [0.896, 4.924, 10.965], [0.756, 2.184, 11.734], [0.601, 1.342, 15.693], [2.547, 5.998, 16.436], [1.964, 6.142, 10.675], [3.405, 5.624, 11.036], [9.336, 0.76, 10.412], [7.493, 2.953, 6.163], [3.31, 3.88, 14.861], [9.194, 9.705, 15.118], [9.905, 8.404, 10.47], [2.054, 7.914, 18.362], [9.209, 6.753, 8.529], [0.376, 6.528, 6.71], [5.028, 0.92, 8.779], [0.9, 10.004, 11.813], [9.854, 1.72, 9.193], [5.696, 10.062, 8.279], [9.309, 6.097, 7.08], [1.32, 4.409, 7.692], [1.352, 2.17, 16.836], [7.414, 10.132, 22.863], [7.321, 7.434, 19.962], [2.16, 2.396, 24.629], [5.664, 3.768, 23.154], [10.427, 9.753, 18.741], [4.898, 7.174, 18.421], [3.916, 6.352, 24.256], [1.867, 3.921, 21.026], [2.164, 3.766, 23.156], [4.776, 1.102, 16.468], [9.163, 9.018, 23.156], [5.683, 9.777, 20.93], [5.667, 5.206, 24.68], [5.617, 3.356, 19.134], [0.56, 5.412, 20.589], [7.412, 7.606, 22.672], [0.416, 6.353, 24.256], [0.411, 7.605, 22.672], [9.164, 7.648, 24.63], [4.14, 2.009, 19.771], [2.334, 2.89, 19.432], [5.666, 10.456, 24.679], [0.313, 5.669, 16.747], [6.131, 10.286, 17.141], [9.172, 4.796, 20.93], [9.295, 1.493, 20.452], [2.161, 7.646, 24.632], [6.761, 1.915, 19.83], [2.163, 9.017, 23.158], [7.416, 6.353, 24.256], [3.909, 7.605, 22.673], [1.092, 3.696, 16.424], [0.414, 1.104, 24.254], [0.414, 10.131, 22.866], [0.215, 0.203, 20.46], [1.028, 5.246, 14.496], [1.064, 4.995, 18.69], [0.123, 7.394, 20.09], [0.41, 2.355, 22.67], [2.9, 1.674, 17.062], [2.459, 6.534, 20.378], [7.589, 0.514, 20.871], [7.336, 5.559, 20.622], [9.164, 10.456, 24.68], [3.907, 2.355, 22.67], [3.247, 6.176, 18.392], [0.416, 4.882, 22.867], [2.165, 10.455, 24.68], [8.408, 1.838, 14.995], [5.661, 2.398, 24.625], [2.091, 9.176, 20.867], [5.916, 8.914, 18.802], [2.167, 5.205, 24.681], [3.914, 1.104, 24.254], [9.161, 2.398, 24.626], [3.914, 4.881, 22.866], [5.662, 7.647, 24.628], [9.164, 3.769, 23.154], [4.093, 9.909, 18.811], [7.415, 1.104, 24.253], [3.913, 10.131, 22.866], [9.176, 9.404, 21.094], [1.985, 1.18, 20.584], [5.663, 9.019, 23.155], [3.816, 0.202, 20.548], [7.41, 2.357, 22.669], [7.061, 4.832, 18.753], [8.962, 8.291, 19.022], [9.165, 5.206, 24.68], [9.41, 6.612, 17.888], [7.415, 4.884, 22.864], [3.752, 4.263, 18.701], [7.523, 5.993, 16.784], [7.024, 10.314, 13.823], [5.636, 4.556, 13.805], [5.798, 4.344, 21.011], [6.081, 5.076, 10.735], [1.844, 9.464, 16.385], [0.777, 2.044, 18.373], [8.425, 1.584, 17.671], [5.726, 6.712, 15.329], [7.696, 9.972, 19.153], [6.444, 8.849, 15.477], [5.857, 2.595, 17.302], [7.343, 8.098, 17.448], [7.298, 2.929, 11.797], [4.274, 3.762, 10.6], [10.171, 3.3, 14.644], [9.188, 4.67, 16.053], [4.537, 0.068, 12.708]]}, "structure_after_r2SCAN": {"cell_angstrom": [10.5, 10.5, 30.0], "elements": "Si O O Si Si O O O O Si O O O Si O Si O Si O O O O Si O Si Si Si Si O O Si O O O Si Si Si Si O O O O Si O O O Si O O O O O O O O Si O O O O O O O O O Si O Si O Si O Si O O O Hf O O Hf O Hf Hf Hf O O Hf Hf O Hf O O O Hf O Hf O O O O O Hf Hf O O Hf O Hf O O O O O O Hf Hf O O Hf O O O O O Hf O Hf O O O Hf O Hf O O O Hf Hf O O Hf O O O O Y O O O O Ba O Ba O O Y O O Ba Y Y O Ba", "tags": "011110101110101011011100011100110011010010000101001111111101111000100001212211212121211222211211112122212211112111122122121122222212211212112121111111111111111111", "positions_angstrom": [[6.169, 8.598, 8.7], [9.437, 0.813, 12.898], [9.704, 3.216, 9.869], [0.37, 8.504, 11.725], [4.49, 3.449, 13.883], [3.147, 6.063, 6.941], [10.049, 8.311, 13.089], [7.966, 6.501, 6.198], [5.575, 7.883, 10.07], [8.447, 0.528, 14.158], [0.179, 7.711, 15.617], [3.481, 0.656, 8.361], [5.123, 2.141, 14.557], [1.668, 5.991, 7.631], [9.472, 3.903, 12.453], [1.436, 3.488, 6.332], [8.137, 7.43, 14.785], [10.438, 0.821, 11.659], [7.749, 8.847, 8.892], [3.52, 6.398, 13.863], [5.227, 1.297, 10.344], [1.588, 7.473, 11.581], [9.06, 3.06, 6.678], [9.16, 4.525, 7.322], [2.323, 1.757, 8.548], [0.0, 3.675, 11.238], [2.514, 5.484, 14.776], [9.506, 8.219, 14.633], [2.502, 4.258, 5.319], [5.231, 5.897, 5.541], [8.702, 7.771, 9.669], [4.228, 2.935, 12.384], [0.892, 1.212, 9.07], [1.892, 6.64, 9.111], [6.278, 6.715, 11.05], [1.698, 8.066, 19.767], [6.396, 6.218, 6.685], [5.154, 6.283, 13.873], [6.425, 4.864, 7.622], [9.197, 1.808, 7.711], [7.868, 7.062, 10.861], [5.918, 7.503, 7.541], [6.14, 3.351, 7.045], [2.119, 2.193, 6.996], [5.834, 2.175, 8.115], [2.803, 2.951, 9.455], [3.899, 4.96, 5.968], [5.762, 7.087, 12.582], [10.445, 3.09, 5.737], [4.702, 3.563, 6.296], [4.303, 10.085, 15.133], [0.886, 4.966, 10.951], [0.762, 2.241, 11.697], [0.562, 1.493, 15.584], [2.524, 6.122, 16.308], [1.97, 6.163, 10.676], [3.418, 5.645, 11.002], [9.341, 0.768, 10.406], [7.493, 2.953, 6.163], [3.21, 3.992, 14.696], [9.112, 9.817, 15.069], [9.966, 8.448, 10.392], [2.062, 8.049, 18.198], [9.209, 6.753, 8.529], [0.376, 6.528, 6.71], [5.028, 0.92, 8.779], [0.959, 10.061, 11.749], [9.854, 1.72, 9.193], [5.696, 10.062, 8.279], [9.309, 6.097, 7.08], [1.32, 4.409, 7.692], [1.346, 2.312, 16.715], [7.456, 10.299, 22.699], [7.349, 7.59, 19.805], [2.203, 2.564, 24.465], [5.707, 3.935, 22.99], [10.468, 9.916, 18.576], [4.931, 7.307, 18.256], [3.958, 6.519, 24.092], [1.922, 4.102, 20.873], [2.206, 3.934, 22.992], [4.78, 1.252, 16.337], [9.206, 9.185, 22.992], [5.721, 9.947, 20.771], [5.709, 5.374, 24.516], [5.634, 3.51, 18.99], [0.59, 5.582, 20.46], [7.455, 7.773, 22.508], [0.458, 6.52, 24.092], [0.454, 7.772, 22.508], [9.206, 7.815, 24.465], [4.169, 2.145, 19.59], [2.363, 3.049, 19.292], [5.708, 10.624, 24.515], [0.285, 5.809, 16.658], [6.121, 10.435, 16.999], [9.204, 4.961, 20.774], [9.321, 1.65, 20.288], [2.203, 7.814, 24.467], [6.786, 2.07, 19.67], [2.206, 9.184, 22.994], [7.458, 6.52, 24.091], [3.951, 7.772, 22.509], [1.087, 3.84, 16.321], [0.456, 1.271, 24.09], [0.456, 10.298, 22.702], [0.256, 0.38, 20.292], [0.971, 5.402, 14.372], [1.068, 5.141, 18.571], [0.147, 7.561, 19.94], [0.452, 2.522, 22.506], [2.896, 1.817, 16.905], [2.492, 6.707, 20.224], [7.622, 0.672, 20.711], [7.368, 5.716, 20.466], [9.206, 10.623, 24.516], [3.95, 2.522, 22.506], [3.275, 6.329, 18.242], [0.458, 5.049, 22.702], [2.207, 10.623, 24.516], [8.36, 1.996, 14.82], [5.704, 2.565, 24.461], [2.108, 9.339, 20.7], [5.94, 9.064, 18.656], [2.209, 5.372, 24.517], [3.957, 1.271, 24.09], [9.204, 2.565, 24.461], [3.957, 5.048, 22.702], [5.704, 7.815, 24.464], [9.207, 3.936, 22.99], [4.098, 10.036, 18.674], [7.457, 1.272, 24.088], [3.956, 10.298, 22.702], [9.218, 9.579, 20.927], [2.024, 1.35, 20.454], [5.706, 9.186, 22.991], [3.84, 0.354, 20.398], [7.452, 2.524, 22.505], [7.094, 4.967, 18.613], [8.988, 8.465, 18.864], [9.208, 5.374, 24.516], [9.395, 6.746, 17.785], [7.457, 5.051, 22.7], [3.773, 4.423, 18.556], [7.5, 6.142, 16.677], [7.003, 10.474, 13.681], [5.588, 4.684, 13.778], [5.824, 4.509, 20.855], [6.156, 5.132, 10.785], [1.831, 9.617, 16.26], [0.79, 2.184, 18.256], [8.45, 1.784, 17.544], [5.665, 6.858, 15.281], [7.724, 10.138, 18.986], [6.423, 8.987, 15.336], [5.854, 2.762, 17.142], [7.361, 8.267, 17.29], [7.235, 2.855, 12.075], [4.361, 3.857, 10.459], [10.165, 3.452, 14.559], [9.166, 4.805, 15.96], [4.392, 0.201, 12.599]]}, "run_times": ["melt and quench of 2 cells with the learned potential PET-MAD, 64 runs (162 atoms): 2,029 to 4,530 s each on 4 vCPUs (AMD EPYC, Intel Xeon).", "r²SCAN relaxation, 128 runs (162 atoms): 105 to 1,453 s each on 16 vCPUs (AMD EPYC, Intel Xeon).", "HSE06 single point, 4 runs (162 atoms): 361 to 460 s each on 16 vCPUs (AMD EPYC)."]}